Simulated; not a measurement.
{"formula": "Mg2Cd3TeS4", "space_group": "I-4m2", "property": "quasiparticle band gap", "method": {"name": "G₀W₀ from r²SCAN, without phonons or spin–orbit coupling, but for the values that name the coupling", "program": "dft", "known_error": "In our tests on 16 semiconductors with heavy atoms, none an oxide, G₀W₀ from r²SCAN missed the measured band gap by 0.2 eV on average without spin–orbit coupling, and by 0.13 with it."}, "notes": ["For the gap with spin–orbit coupling, each band edge is moved as the coupling moves it in r²SCAN.", "The DFT code gives the quasiparticle levels, and our own scripts extrapolate them in plane waves and k-points and interpolate them onto a denser mesh of k-points.", "Coordinates of k are in the reciprocal axes of the conventional cell."], "structure": {"cell": {"a": 4.211, "c": 28.906}, "sites": [["Mg", "4e", 0, 0, 0.4066], ["Cd", "2a", 0, 0, 0], ["Cd", "4e", 0, 0, 0.1875], ["Te", "2c", 0, 0.5, 0.25], ["S", "4f", 0, 0.5, 0.0495], ["S", "4f", 0, 0.5, 0.6375]], "relaxed_in": "r²SCAN+rVV10", "starting_structure": "a calculated one, made by putting other elements into a structure from the Materials Project or the Crystallography Open Database and relaxing it with the learned potential PET-OMat"}, "values": {"band_gap_eV": 2.23, "gap_type": "indirect", "valence_top_at": "zone-boundary point k = (0.5, 0, 0.5)", "conduction_bottom_at": "Γ", "least_direct_gap_eV": 2.35, "least_direct_gap_at": "Γ", "numerical_error_eV": 0.06, "quasiparticle_weight_at_valence_top": 0.79, "quasiparticle_weight_at_conduction_bottom": 0.81, "gap_between_the_same_states_in_r²SCAN_eV": 1.39, "gap_between_the_same_states_with_bare_exchange_eV": 6.8, "band_gap_with_spin_orbit_eV": 2.14, "gap_type_with_spin_orbit": "direct, or nearly so", "valence_top_with_spin_orbit_at": "Γ", "least_direct_gap_with_spin_orbit_eV": 2.14}, "ground_state": {"method": "r²SCAN+rVV10", "program": "dft", "energy_above_hull_meV_per_atom": 51, "band_gap_eV": 1.34, "band_gap_with_spin_orbit_eV": 1.25, "magnetic_order": "none"}, "notes_on_the_results": {"notes": ["G₀W₀ starts from r²SCAN without rVV10, whose gap on this structure is 1.39 eV.", "On 81 k-points, with the screening and the empty bands cut off at 100 eV, G₀W₀'s gap is an unconverged 2.13 eV. Extrapolating the mesh, from 49 and 81 points, changes that by 0.00 eV. Extrapolating the basis, by runs with harder PAW files and cutoffs of up to 260 eV on a coarser mesh, and by a remainder that is fitted to higher cutoffs in small cells, changes it by +0.10 eV. The numerical error is about ±0.06 eV, mostly from the basis."]}, "run_times": {"this_property": ["G₀W₀@r²SCAN quasiparticle energies with their ground state, 3 runs (10 atoms): from 37 s (49 k-points, 642 bands, 100 eV screening cutoff) to 4.6 min (81 k-points, 642 bands, 100 eV screening cutoff) on 16 vCPUs, summing to 6.8 min.", "G₀W₀@r²SCAN quasiparticle energies with their ground state, 3 runs (10 atoms, 2×2×2 k-mesh): from 18 s (642 bands, 100 eV screening cutoff) to 70 s (1,293 bands, 165 eV screening cutoff) on 4 vCPUs (AMD EPYC), summing to 2.0 min.", "r²SCAN+rVV10 single point with band energies (10 atoms, 49 k-points, bands at 22 k-points): 16 s on 4 vCPUs (Intel Xeon 6975P-C).", "r²SCAN single point, 2 runs (10 atoms): 8 s (49 k-points) and 33 s (243 k-points) on 4 vCPUs (Intel Xeon).", "r²SCAN single point with band energies, 2 runs (10 atoms, 49 k-points): 5 s (bands at 8 k-points) and 15 s (bands at 34 k-points) on 4 vCPUs (AMD EPYC).", "r²SCAN+SOC single point with band energies (10 atoms, 49 k-points, with a search for the band edges over many further k-points): 3 s on one H100 GPU.", "Together these used 2.0 vCPU-hours and 3 s of an H100."]}}